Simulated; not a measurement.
{"property": "binding of a point defect to a dislocation", "host": "AlN", "host_structure": "wurtzite", "dislocation": "threading screw (c-type) dislocation", "burgers_vector": "[0001], 4.98 Å long", "line": "[0001]", "form": "a bonding from a further search", "defect": "V in place of Al", "series": ["Substitutes for Al, and its vacancy, at the threading screw (c-type) dislocation in AlN, by defect", "V in place of Al at the dislocations of AlN, by dislocation"], "definition": "The defect's energy in the perfect crystal less that at its best place found at the core, each over the same cell without it, so that a positive value means attraction. The defect is defined by the atoms added and removed, and may take any shape. The main value has the Fermi level at the middle of each method's own gap, and on each side the charge that HSE06 makes stable there, among those found. The cores' own bands keep their filling.", "cell": "A periodic cell of 672 atoms, 10.0 Å long along the line, has two straight dislocations of opposite sign. Each lies 19 Å from the nearest other, and the cell was strained to cancel its mean stress, except along the line. One dislocation takes the defect.", "method": "Plane-wave PAW DFT in our DFT code, at 0 K, with no vibrations or spin–orbit coupling. Every run has a cutoff of 330 eV (the middle of its fade, and below the program's default for many elements) and Gaussian smearing of 0.01 eV. r²SCAN relaxed the structures, at its own lattice. The values in HSE06 and a dielectric-dependent r²SCAN hybrid (23.6% exact exchange, which is 1/ε∞ in r²SCAN) are single points on those. Each supercell's energy follows our DFT code's search for lower electronic states, magnetic ones included. The reference is a perfect supercell of 672 atoms with the same length along the line. Forces are under 0.02 eV/Å, at the k-point (¼, ¼, ¼). Charged cells have Kumagai and Oba's correction, with r²SCAN's static permittivity (a mean of 8.2), and the two cells are aligned by the potential at the atoms farthest from the cores. A charge counts only where our own test finds its carriers bound to the defect, and not spread through the cell or along a core. A carrier that only a hybrid's own relaxation would trap is missed.", "search": "At the core the learned potential PET-OMat made 62 relaxations, from unlike sites and from random leaps. At each charge of the main search another learned potential relaxed 42 starts. DFT relaxed 20 structures: the lowest of those and some sites picked for their strain or bonding, and at other charges its own lowest. The perfect crystal was searched likewise, with 6 in DFT.", "known_errors": "This kind of calculation missed its small check against measurements. In Si, r²SCAN binds neutral O 44% and neutral B 90% more strongly than measured, and neutral Au 53% more weakly, though measurements average over sites. A weaker check of sites, mostly against images of nitride alloys, passed with 9 of 10: in eight cases in GaN, AlN and diamond (four from one experiment) r²SCAN puts the solute on the observed side of the core, as its size alone would, and in GaN it picks the dislocation that gathers more Al, but not the one that gathers more Mg. Binding energies in other hosts, and the charge levels, are unchecked. In 15 repeats, a cell with 1.8 times the atoms changed r²SCAN's binding by 0.025 eV (3%) on average, and by up to 0.08 eV (20%) for a charged dopant in GaAs. In 5, a longer line changed it by 0.016 eV (1%) on average. In 29 random cases, two searches from different seeds, one twice as wide and neither with exchanges of atoms, gave main values within 0.05 eV in 25. For a vacancy and an interstitial in SiC they differed by 0.6 and 0.7 eV (19 and 66%). In 6 cases the energy at some charge differed by over 0.1 eV, so the other charges and the levels are less sure. On 67 bindings in 14 semiconductors, r²SCAN in VASP differed by 0.024 eV (2%) on average, and at most by 0.18 eV (43%), for Cu in InP. That leaves out five in which VASP ended in another spin state, and those in which it gave no value. In 58 tests of r²SCAN, PBEsol and RPBE on small cells, these settings gave forces within 0.5% of those at 600 eV with the default cores.", "charge": {"at_the_core": 0, "in_the_perfect_crystal": 0}, "binding_energy_eV": {"r²SCAN": 1.42, "HSE06": 1.37, "dielectric-dependent r²SCAN hybrid": 1.42}, "agreement": "All find attraction. They span 0.05 eV, or 4% of their mean size.", "by_charge": {"+2": {"r²SCAN at the core": "3 N at 1.68–1.82 Å, 0.0 μB", "r²SCAN in the perfect crystal": "4 N at 1.82–1.83 Å, 0.0 μB", "binding_eV": {"r²SCAN": 2.05, "HSE06": 2.05}}, "+1": {"r²SCAN at the core": "3 N at 1.70–1.88 Å, 1.0 μB", "r²SCAN in the perfect crystal": "4 N at 1.87–1.92 Å, 1.0 μB", "binding_eV": {"r²SCAN": 1.6, "HSE06": 1.46}}, "0": {"r²SCAN at the core": "4 N at 1.96–2.34 Å, 2.0 μB", "r²SCAN in the perfect crystal": "4 N at 1.97–2.01 Å, 2.0 μB", "binding_eV": {"r²SCAN": 1.42, "HSE06": 1.37}}, "−1": {"r²SCAN at the core": "6 N at 2.27–2.64 Å, 3.0 μB", "r²SCAN in the perfect crystal": "4 N at 2.05–2.11 Å, 3.0 μB", "binding_eV": {"r²SCAN": 3.11, "HSE06": 3.01}}, "−2": {"r²SCAN at the core": "5 N + 2 Al at 2.26–2.74 Å, 2.0 μB, but not stable while the clean core is neutral, so the core itself may hold these carriers", "r²SCAN in the perfect crystal": "4 N at 2.04–2.18 Å, 4.0 μB, and metastable, as freeing carriers to a band gains 0.19 eV"}}, "charge_levels": {"about": "Transitions between the charges that count, in eV above the perfect crystal's valence edge, so with no shallow, hydrogen-like ones. HSE06 has only the charges that r²SCAN makes stable in or near its gap, at the core or in the crystal. The core's are given only within the window in which the clean core stays neutral, as judged by the clean array's bands and by opening or forming a bond to trap two carriers, with like trials of one. Here it's narrowed by a deeper trap, which separate runs found by relaxing a guest's charged form without the guest.", "r²SCAN": {"crystal's_gap": 4.91, "in_the_perfect_crystal": {"+2/+1": 1.16, "+1/0": 2.0, "0/−1": 4.18}, "window": [1.14, 3.24], "at_the_core": {"+2/+1": 1.61, "+1/0": 2.18, "0/−1": 2.49}, "binding_eV_with_the_Fermi_level_at_the_window's_ends": [2.05, 2.2]}, "HSE06": {"crystal's_gap": 5.59, "in_the_perfect_crystal": {"+2/+1": 1.32, "+1/0": 2.29, "0/−1": 4.67}, "window": [1.78, 3.77], "at_the_core": {"+2/+1": 1.91, "+1/0": 2.38, "0/−1": 3.03}, "binding_eV_with_the_Fermi_level_at_the_window's_ends": [1.59, 2.11]}}, "by_place": {"about": "r²SCAN's binding at each unlike place that it relaxed, with the charge 0 there and in the perfect crystal.", "columns": ["x from the core's middle (Å)", "y", "the clean site's volume (% over the crystal's)", "nearest atoms", "binding (eV)"], "rows": [[1.1, -1.6, 18.8, "4 N at 1.96–2.34 Å", 1.42], [0.4, -0.8, 11.7, "3 N at 1.67–1.88 Å, with 0 μB, for 2 in the crystal", 1.3], [0.0, -0.9, 11.7, "3 N at 1.85–1.95 Å", 1.09], [-1.6, -1.6, -2.9, "3 N at 1.78–2.11 Å", 0.69], [-1.9, 2.0, -10.1, "4 N at 1.85–1.99 Å", 0.56], [9.3, 9.9, 0.1, "4 N at 1.97–2.01 Å", 0.02, "between the dislocations"]]}, "structures_in_r²SCAN": {"about": "Of the main states. Atoms are given in Å from the guest, with z along the line, and at the core y normal to {1-100}. The crystal's nearest neighbours are 1.89 Å apart. A Löwdin charge depends on its basis, and suits only a comparison of the two places.", "clean_core": {"period_ang": 9.96, "in_9.96_ang_of_line": {"rings_of_3_4_5_or_7_atoms": {"4": 4}, "atoms_without_their_four_usual_neighbours": {"Al bonded to 3 N": 4, "N bonded to 3 Al": 4}}, "shortest_and_longest_bonds_ang": {"Al–N": [1.75, 2.12]}, "least_and_greatest_bond_angle_deg": [82, 162]}, "at_the_core": {"ang_from_the_core's_middle": 1.9, "clean_site's_Voronoi_volume_percent_over_the_crystal's": 18.8, "clean_site's_neighbours": {"N": 3}, "electron's_potential_energy_at_the_clean_site_over_the_far_atoms'_eV": -1.42, "nearest_atoms": "4 N at 1.96–2.34 Å", "ang_off_its_site": 0.28, "host_atoms_that_moved_over_0.3_bonds": 0, "Lowdin_charge_e": 1.32, "moment_added_to_the_cell_muB": 2.0, "guest's_Hirshfeld_moment_muB": 1.85, "atoms": ["V 0.00 0.00 0.00", "N 1.83 0.70 -0.11", "N 0.47 -0.08 2.05", "N 0.41 -1.97 -0.80", "N -1.33 0.60 -1.83", "N -2.54 -0.28 0.63", "Al 1.86 0.60 -2.05", "Al 0.43 -1.99 2.24", "Al -2.80 -0.28 -1.24", "Al -1.18 -2.90 -0.55", "N -1.26 2.91 -0.43", "Al -0.64 0.94 3.02", "N 0.60 -0.38 -3.19", "N -1.07 -2.90 1.35"]}, "in_the_perfect_crystal": {"nearest_atoms": "4 N at 1.97–2.01 Å", "ang_off_its_site": 0.06, "host_atoms_that_moved_over_0.3_bonds": 0, "Lowdin_charge_e": 1.22, "moment_added_to_the_cell_muB": 2.0, "guest's_Hirshfeld_moment_muB": 1.73, "relaxation_volume_from_the_cell's_pressure_ang3": 3.6, "atoms": ["V 0.00 0.00 0.00", "N 1.63 -0.94 -0.55", "N -1.64 -0.94 -0.55", "N 0.00 1.89 -0.55", "N 0.00 0.00 2.01", "N 0.00 0.00 -2.98", "Al 1.57 -0.91 -2.44", "Al 0.00 1.82 -2.44", "Al -1.57 -0.91 -2.44", "Al -1.56 -0.90 2.56", "Al 0.00 1.80 2.56", "Al 1.56 -0.90 2.56", "Al 3.14 0.00 0.07", "Al -1.57 2.72 0.07", "Al -3.14 0.00 0.07", "Al 1.57 -2.71 0.07", "Al -1.57 -2.71 0.07", "Al 1.57 2.72 0.07"]}}, "run_times": ["r²SCAN relaxation of the host alone in the dipole's cell, with a search for lower electronic states, in our DFT code (672 atoms): 553 s on 16 vCPUs (AMD EPYC).", "a search of a defect's sites and shapes, with the learned potential PET-OMat, 2 runs (672 atoms): 511 to 667 s each on 16 vCPUs (AMD EPYC).", "r²SCAN relaxation of the defect in the dipole's cell, with a search for lower electronic states, in our DFT code, 20 runs (672 atoms): 37 to 79 s each on one H100.", "relaxations with a learned potential, and not DFT, 10 runs (672 atoms): 4 to 23 s each on one shared H100.", "r²SCAN relaxation of the host after the guest has left, in the dipole's cell, with a search for lower electronic states, in our DFT code (672 atoms): 25 s on one H100.", "HSE06 single point of the defect in the dipole's cell, with a search for lower electronic states, in our DFT code, 5 runs (672 atoms): 49 to 134 s each on one H100.", "HSE06 single point of the host alone in the dipole's cell, with a search for lower electronic states, in our DFT code (672 atoms): 37 s on one H200.", "r²SCAN relaxation of carriers that the clean core traps, in the dipole's cell, with a search for lower electronic states, in our DFT code, 11 runs (672 atoms): 645 to 8,561 s each on 16 vCPUs (AMD EPYC, Intel Xeon).", "r²SCAN relaxation of the host after the guest has left, in the dipole's cell, with a search for lower electronic states, in our DFT code, 3 runs (672 atoms): 529 to 1,340 s each on 16 vCPUs (AMD EPYC, Intel Xeon).", "HSE06 single point of carriers that the clean core traps, in the dipole's cell, with a search for lower electronic states, in our DFT code, 4 runs (672 atoms): 1,423 to 1,816 s each on 32 vCPUs (AMD EPYC 9755, Intel Xeon).", "dielectric-dependent r²SCAN hybrid single point of the defect in the dipole's cell, with a search for lower electronic states, in our DFT code (672 atoms): 197 s on one H100.", "dielectric-dependent r²SCAN hybrid single point of the host alone in the dipole's cell, with a search for lower electronic states, in our DFT code (672 atoms): 53 s on one H200.", "r²SCAN relaxation of the host alone in the perfect supercell, with a search for lower electronic states, in our DFT code (672 atoms): 371 s on 16 vCPUs (AMD EPYC).", "r²SCAN relaxation of the defect in the perfect supercell, with a search for lower electronic states, in our DFT code, 6 runs (672 atoms): 32 to 70 s each on one H100.", "HSE06 single point of the defect in the perfect supercell, with a search for lower electronic states, in our DFT code, 5 runs (672 atoms): 43 to 202 s each on one H100.", "HSE06 single point of the host alone in the perfect supercell, with a search for lower electronic states, in our DFT code (672 atoms): 45 s on one H200.", "dielectric-dependent r²SCAN hybrid single point of the defect in the perfect supercell, with a search for lower electronic states, in our DFT code (672 atoms): 71 s on one H100.", "dielectric-dependent r²SCAN hybrid single point of the host alone in the perfect supercell, with a search for lower electronic states, in our DFT code (672 atoms): 54 s on one H200."]}